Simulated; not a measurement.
{"formula": "Pr3OsO7", "space_group": "Cmcm", "property": "electric field gradients and quadrupole couplings", "method": {"name": "r²SCAN", "program": "our DFT code", "known_error": "These runs use our DFT code's usual PAW data, as the ground state did."}, "notes": ["The gradients are for atoms at rest. Vzz is the tensor's principal value of largest size. A coupling is the size of eQVzz/h, for the isotope's tabulated quadrupole moment Q (Stone, IAEA, INDC(NDS)-0833, 2021). A site's number counts its element's sites in the structure's order.", "Spin–orbit coupling is left out, which can move the gradients at and beside Os. In our tests it moved some heavy elements' by next to nothing, and Bi's in Bi₂Se₃ by over half.", "We haven't compared a gradient at Os with measurement, so the known error doesn't cover it.", "The gradients are those of the magnetic state, whose order, uneven filling of the orbitals or slight distortion can give a site a gradient or an asymmetry that the structure's symmetry forbids. Where it makes a site's atoms differ, the largest is given. An NQR line leaves out the hyperfine field of that order, which would split it.", "The gradient at Os depends on how its open d shell is filled, which spin–orbit coupling, left out here, can change. In our tests on four salts of Fe with nearly degenerate d orbitals, the splittings were mostly 1.6 to 3 times too large.", "Any hyperfine field from the 4f moments of Pr is left out.", "The remaining notes are on the crystal's structure and ground state.", "Pr is calculated as trivalent, with its 4f electrons held in the core, so their moment and levels are left out. Its PAW file is pslibrary's, regenerated with an added f projector that was set by agreement with VASP.", "Pr's filled 4f level can really lie above the anions' bands, and narrow the gap greatly.", "With spin–orbit coupling a gap in r²SCAN is usually too narrow, so it needn't be nearer the real one than the gap without.", "The ground state's values with spin–orbit coupling are our DFT code's without it, plus the changes that VASP finds in r²SCAN, since our DFT code can't add it with our PAW files that hold 4f electrons in the core.", "The magnetic orders were compared without spin–orbit coupling, which is strong on Os, and can change which is lowest.", "r²SCAN can choose the wrong magnetic order, or give one to a crystal that really has none."], "caution": "Some of these results are doubtful; see the notes after them.", "structure": {"cell": {"a": 11.078, "b": 7.501, "c": 7.592}, "sites": [["Pr", "4a", 0, 0, 0], ["Pr", "8g", 0.2229, 0.3078, 0.25], ["Os", "4b", 0, 0.5, 0], ["O", "4c", 0, 0.4271, 0.25], ["O", "8g", 0.1313, 0.0282, 0.25], ["O", "16h", 0.124, 0.3157, 0.5381]], "relaxed_in": "r²SCAN", "starting_structure": "a calculated one from the Materials Project"}, "values": {"sites": {"Pr1": {"Vzz_1e21_V_per_m2": null}, "Pr2": {"Vzz_1e21_V_per_m2": null}, "Os": {"Vzz_1e21_V_per_m2": 18.5, "asymmetry": 0.23, "Vzz_axis": "towards a neighbouring O", "isotope": "189Os", "quadrupole_coupling_size_MHz": 386, "highest_NQR_line_MHz": 195}, "O1": {"Vzz_1e21_V_per_m2": 9.04, "asymmetry": 0.19, "isotope": "17O", "quadrupole_coupling_size_MHz": 5.6, "highest_NQR_line_MHz": 1.67}, "O2": {"Vzz_1e21_V_per_m2": -1.29, "asymmetry": 0.92, "isotope": "17O", "quadrupole_coupling_size_MHz": 0.801, "highest_NQR_line_MHz": 0.215}, "O3": {"Vzz_1e21_V_per_m2": 5.63, "asymmetry": 0.32, "isotope": "17O", "quadrupole_coupling_size_MHz": 3.48, "highest_NQR_line_MHz": 1.02}}}, "ground_state": {"method": "r²SCAN", "program": "our DFT code", "energy_above_hull_meV_per_atom": 0, "magnetic_order_without_4f_moments": "antiferromagnetic"}, "notes_on_the_results": {"notes": ["In 10²¹ V/m², Vzz comes out as +23.9 (asymmetry 0.92) at Pr1 and −21.2 (asymmetry 0.83) at Pr2. That isn't given as a value, since the 4f electrons are frozen as a round shell, which leaves out their own gradient.", "By Löwdin's projections in our DFT code, Os's d orbitals hold 5.71 electrons, and dxy + dx²−y² − (dxz + dyz)/2 − dz² is +0.05, with z along the axis of Vzz. These counts move charge from anions to cations, so they compare only between sites with like neighbours, and to about 0.03 electron. A positive imbalance makes Vzz more positive, but uneven p orbitals, which aren't counted, often outweigh it.", "Where the asymmetry is near 1, Vzz's sign and axis say little.", "The remaining notes are on the crystal's structure and ground state.", "The ground state's band edges weren't searched for again with spin–orbit coupling, so its gap with that may be too wide.", "Without a U, the gap in r²SCAN of a compound with moments on an open d shell can be several times too narrow."]}, "run_times": {"this_property": ["Our DFT code, r²SCAN single point with electric field gradients (44 atoms, 75 k-points, spin-polarised): 73 s on 16 vCPUs (Intel Xeon).", "Our DFT code, r²SCAN single point (44 atoms, 75 k-points, spin-polarised): 2.2 min on 16 vCPUs (Intel Xeon).", "Together these used 55 vCPU-minutes."]}}